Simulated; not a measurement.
{"formula": "OsP2", "space_group": "Pnnm", "property": "the band gap in LAK, TASK, mTASK or HLE17, semilocal stand-ins for a hybrid", "method": {"name": "a meta-GGA made for gaps, starting from the crystal as relaxed in r²SCAN", "program": "VASP 6.6.1", "settings": {"functional": "LAK"}, "run_in": "LAK", "in_general": "Each meta-GGA is self-consistent on the ground state's structure and magnetic order, without spin–orbit coupling. In our tests against measured gaps, mean errors for s–p semiconductors and wide-gap insulators were: TASK +0.1 and −0.5 eV, mTASK +0.4 and +0.5, LAK −0.2 and −2.4, HLE17 −0.3 and −1.7, and r²SCAN −0.6 and −2.5. All were low for oxides with empty d shells, and TASK averaged −0.7 in oxides and fluorides. VASP gives the levels, and our own scripts find the band edges. Any check in GPAW calls Libxc through a wrapper of our own for LAK and HLE17, and makes some of its PAW files afresh."}, "values": {"band_gap_in_LAK_in_eV": 1.02, "excess_of_the_least_direct_gap_over_the_band_gap_in_LAK_in_eV": 0.21}, "structure": {"cell": {"a": 5.101, "b": 5.909, "c": 2.943}, "sites": [["Os", "2a", 0, 0, 0], ["P", "4g", 0.1633, 0.3729, 0]], "relaxed_in": "r²SCAN", "starting_structure": "a measured one from the Crystallography Open Database"}, "notes_on_the_results": {"notes": ["Band gap in LAK, by VASP, on the structure that r²SCAN gave: 1.02 eV, indirect, from a point near k = (0, 0.36, 0.18) to a point near k = (0, 0, 0.13). The least direct gap is 1.23 eV, at Γ. Here k is in the reciprocal axes of the conventional cell.", "Band gap in r²SCAN itself, by our DFT code in the ground state: 0.90 eV, indirect, from a point near k = (0, 0.37, 0.19) to a point near k = (0, 0, 0.15)."]}, "run_times": {"this_calculation": ["VASP, LAK ground state and band-edge search (6 atoms, 192 k-points): 57 s on 16 vCPUs (Intel Xeon)."]}}